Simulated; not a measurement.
{"formula": "MgHfN2", "space_group": "I4_1/amd", "property": "point defect", "of": {"defect": "Nb on Hf's site"}, "method": {"name": "r²SCAN supercell at one k-point, searched from several starting structures in PBEsol, relaxed in VASP, given its energies by single points in our DFT code, corrected for its size, and set against HSE06's band edges", "program": "VASP 6.6.1 for the supercells' structures, with our DFT code for their energies, our DFT code for the band edges and the permittivity, and pydefect 0.10.1 for the correction", "known_error": "Twenty donors' levels were 0.15 eV from measured ones on average, but the seven deeper than 0.1 eV were 0.4 off and the worst 1.4; formation energies were 0.5 eV off for Schottky and Frenkel pairs, nearly all in halides, and a like calculation of neutral oxygen vacancies was 0.8 eV off. All those tests but the oxygen vacancies' had VASP's energies for the supercells, and not our DFT code's. The cells weren't relaxed again in our DFT code, which would usually change the energies only slightly."}, "notes": ["Charges from +1 to −1 were calculated, in a supercell of 80 atoms whose images lie 9.9 Å apart. There, at one mean-value k-point, away from Γ, VASP relaxed nine defect structures with PBEsol, and then, with r²SCAN, the best at each charge that the defect held. A relaxation stops, often at its first step in the second functional, once it is predicted to gain under 4 meV more in the first or 8 meV in the second, and that gain is counted. One that runs out of steps may have up to 50 meV left. The size correction (after Kumagai and Oba) uses a static permittivity of 38 to 46 by axis.", "Only the nearest neighbours are listed, so longer bonds may be left out.", "The remaining notes are on the crystal's structure and ground state.", "The gap in r²SCAN is typically 20 to 30% too narrow, by our tests."], "caution": "Some of these results are doubtful; see the notes after them.", "values": {"host_band_gap_eV": 1.78, "stable_charges": [1, 0], "further_charges_may_be_stable": true, "transition_levels": [{"charges": "+1/0", "above_valence_band_eV": 1.78, "below_conduction_band_eV": 0.0, "kind": "shallow donor"}], "formation_energy_with_fermi_level_at_valence_band_top_eV": {"+1": -1.22, "0": 0.56}, "formation_energy_with_fermi_level_in_mid_gap_eV": -0.33, "growth_for_these_energies": {"favours_the_defect": "most", "chemical_potentials_from_elements_at_0_K_eV": {"Nb": -2.01, "Hf": -3.48}, "in_equilibrium_with": ["solid MgNb₂N₃ from our own calculations", "solid Mg₂NbN₃ from the Materials Project"]}}, "structure": {"origin_choice": 2, "cell": {"a": 4.418, "c": 9.142}, "sites": [["Mg", "4a", 0, 0.75, 0.125], ["Hf", "4b", 0, 0.25, 0.375], ["N", "8e", 0, 0.25, 0.1353]], "relaxed_in": "r²SCAN", "starting_structure": "a calculated one from the Open Quantum Materials Database"}, "ground_state": {"method": "r²SCAN", "program": "our DFT code", "energy_above_hull_meV_per_atom": 0, "magnetic_order": "none"}, "notes_on_the_results": {"notes": ["Aligned by the mean electrostatic potential, HSE06's valence-band top lies 0.50 eV below r²SCAN's, and its conduction-band bottom 0.04 eV above r²SCAN's, whose gap is 1.25 eV with the supercell's settings. These values leave out spin–orbit coupling, which narrows the ground state's gap by 0.06 eV. Unless it is said below, a deep level stays put while those edges move, so its depth changes by that edge's shift.", "The formation energies and levels are from single points in our DFT code with r²SCAN, at the same k-point, on the structures that VASP relaxed: the perfect cell's and the defect's at charges of +1, 0 and −1, and also as the trapped electron distorts it. The elements' energies are our DFT code's too, as the chemical potentials are. The structures, the spins, the orbitals that decide which states count and the band masses are VASP's. So are r²SCAN's own gap and band edges above.", "The level (+1/0) is shallow: no deeper state of its electron was found by a search that began in PBEsol, and a hydrogen-like model with a calculated band mass of 0.28 free-electron masses binds it by under 0.01 eV.", "At a charge of +1, it has 6 N at 2.14 to 2.18 Å, where Hf had 6 N at 2.20 Å.", "Where Nb has a partly filled d or f shell, its levels are less sure, since r²SCAN misplaces such a shell. At a charge of −1 the extra electrons spread widely from each of the search's usual starting structures that settled in PBEsol, whose conduction band lies too low. So four distorted starting structures were relaxed again at a k-point where that band lies 0.60 eV higher. The lowest structure that kept those electrons localised wasn't the best at that charge back at the usual k-point. A DX centre isn't ruled out.", "With the Fermi level at the valence-band top, the formation energy is 3.30 eV at a charge of −1. By these runs that charge is never stable, and in a larger cell the defect may not keep it.", "N₂ is taken as no richer than at 1000 K and 1 bar, and all else is at 0 K. With the Fermi level less than 1.22 eV above the valence-band top its energy is below zero, so it would form until it had pushed the Fermi level back."]}, "run_times": {"this_property": ["Our DFT code, r²SCAN single point, 6 runs: from 7 s (8 atoms, 5×5×5 k-mesh) to 81 s (80 atoms, 1 k-point, spin-polarised) on 4 vCPUs, summing to 4.5 min.", "Our DFT code, HSE06 single point (8 atoms, 6×6×6 k-mesh): 21 s on 16 vCPUs (AMD EPYC).", "Our DFT code, r²SCAN single point with band energies, 2 runs (8 atoms, 245 k-points): 7 s (bands at 4 k-points) and 9 s (bands at 20 k-points) on 4 vCPUs.", "Our DFT code, r²SCAN DFPT Γ-point phonons, permittivity and Born charges with their ground state (8 atoms, 245 k-points, further k-points of its own for the field's response): 14 s on 16 vCPUs (AMD EPYC).", "pydefect, finite-size charge corrections, 15 runs: 2 to 4 s each on 4 vCPUs (AMD EPYC), summing to 36 s.", "Its runs, timed or not, include those on the perfect crystal, and any on an element, but not those behind its hull of competing phases."]}}